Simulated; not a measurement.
{"formula": "K2SrPuO4", "space_group": "P2/m", "property": "relaxed structure and formation energy", "method": {"name": "r²SCAN", "program": "dft", "known_error": "On compounds of Pa to Cm in our tests, with or without rVV10, it missed over 50 measured formation enthalpies by 0.07 to 0.08 eV per atom and 147 volumes by 2.2% on average."}, "notes": ["A learned potential took the relaxation's first steps, and DFT finished it. No distortion of lower symmetry was looked for, except any that an order of spins or orbitals brings, so the crystal may be unstable against one.", "The values with spin–orbit coupling rest on a further run, with no atom moved and the spins started along c. All the others leave it out. With Pa to Cm we haven't tested the coupling's effect on the formation energy against measurement, and it can differ much between functionals and between programs.", "The hull is built from a list of measured and predicted phases of these elements, in the same method. Most of those were relaxed by a learned potential and then loosely by DFT, which in a few left the potential's cell as it was.", "In our tests the cohesive energies of Th to Cm missed by up to 1 eV per atom.", "The density takes Pu's mass number as 244.", "A label such as K1 counts that element's sites, in the structure's order.", "The formation energy is relative to bcc K, fcc Sr (ferromagnetic in r²SCAN, unlike the real metal; the moments lower that metal by about 8 meV per Sr atom), distorted δ-Pu (not its usual form, antiferromagnetic in r²SCAN, unlike the real metal) and O₂ molecules.", "Our list of phases has no other structure of this formula, so none was compared.", "A partly filled 5f shell has several states in r²SCAN, and a calculation can end in one that is up to 0.1 eV per atom above the lowest, with another gap and another ranking of the magnetic orders.", "The moments on plutonium are the spins alone, without the orbital moment, which opposes the spin and is usually as large or larger. The real moments on plutonium, and their order, may be quite different, or they may vanish.", "Plutonium has no stable isotope, so this crystal is radioactive.", "Its gap is called direct or indirect in the zone of the magnetic cell, which is twice as large as the crystal's primitive cell and folds its bands. r²SCAN puts the filled 5f levels of plutonium too high and the empty ones too low, so the real gap may be much wider than r²SCAN's, as it was by 1.5 to 2 eV in our tests of three dioxides.", "With spin–orbit coupling a gap in r²SCAN is usually too narrow, so it needn't be nearer the real one than the gap without.", "r²SCAN can choose the wrong magnetic order, or give one to a crystal that really has none."], "values": {"formation_energy_eV_per_atom": -2.666, "energy_above_hull_meV_per_atom": 0, "cohesive_energy_eV_per_atom": 4.93, "band_gap_eV": 1.39, "gap_is_direct": false, "least_direct_gap_eV": 1.48, "density_g_per_cm3": 5.65, "volume_Å3_per_atom": 17.4, "magnetic_order": "antiferromagnetic", "kind_of_order_is_decided_in_this_method": true, "net_moment_μB_per_formula_unit": 0.0, "formation_energy_with_spin_orbit_eV_per_atom": -2.68, "band_gap_with_spin_orbit_eV": 1.17, "dimensions_of_bonding": 3, "is_polar": false, "nearest_neighbours_Å": {"Pu–O": 2.17, "Sr–O": 2.5, "K–O": 2.73}, "neighbours": {"K1": "6 O (4 at 2.87 and 2 at 3.04 Å) [KO₆ octahedron, angles 78 to 102°]", "K2": "6 O (2 at 2.73 and 4 at 2.75 Å) [KO₆ octahedron, angles 74 to 106°]", "Sr": "6 O (4 at 2.50 and 2 at 2.52 Å) [SrO₆ octahedron, angles 76 to 104°]", "Pu": "6 O (2 at 2.17 and 4 at 2.34 Å) [PuO₆ octahedron, angles 79 to 101°]", "O1": "1 Pu at 2.17 Å, 2 Sr at 2.50 Å and 3 K (2 at 2.75 and 1 at 3.04 Å)", "O2": "2 Pu at 2.34 Å, 1 Sr at 2.52 Å and 3 K (1 at 2.73 and 2 at 2.87 Å)"}, "shortest_distances_of_other_pairs_Å": {"K–K": 3.6, "Sr–Sr": 3.6, "Pu–Pu": 3.6, "Sr–Pu": 3.61, "K–Sr": 3.72, "K–Pu": 3.72}, "lowest_mixture_of_other_formulas": [{"formula": "K2PuO3", "space_group": "C2/c", "share_of_atoms": 0.75, "formation_energy_eV_per_atom": -2.559, "structure_is_by_analogy": true}, {"formula": "SrO", "space_group": "Fm-3m", "share_of_atoms": 0.25, "formation_energy_eV_per_atom": -2.976, "structure_is_from": "the Materials Project"}], "energy_above_that_mixture_meV_per_atom": -3}, "structure": {"cell": {"a": 6.255, "b": 3.603, "c": 6.529, "beta": 108.89}, "sites": [["K", "1a", 0, 0, 0], ["K", "1e", 0.5, 0.5, 0], ["Sr", "1f", 0, 0.5, 0.5], ["Pu", "1g", 0.5, 0, 0.5], ["O", "2m", 0.2703, 0, 0.6884], ["O", "2n", 0.2903, 0.5, 0.3072]], "relaxed_in": "r²SCAN", "before_relaxation": {"source": "a calculated one from the Alexandria database", "space_group": "P2/m", "cell": {"a": 6.297, "b": 3.615, "c": 6.608, "beta": 108.93}, "sites": [["K", "1a", 0, 0, 0], ["K", "1e", 0.5, 0.5, 0], ["Sr", "1f", 0, 0.5, 0.5], ["Pu", "1g", 0.5, 0, 0.5], ["O", "2m", 0.2725, 0, 0.6864], ["O", "2n", 0.2907, 0.5, 0.3082]]}}, "notes_on_the_results": {"notes": ["Through its 6 O, Sr shares edges with 2 Sr and 4 Pu. Through its 6 O, Pu shares edges with 4 Sr and 2 Pu. That count leaves out K."]}, "run_times": {"relaxation_and_ground_state": ["The learned potential PET-OMat, first guess at the structure, which DFT may not use (8 atoms): 8 s on 4 vCPUs (AMD EPYC).", "r²SCAN single point, 13 runs (spin-polarised): from 26 s (16 atoms, 48 k-points, light settings) to 71 s (8 atoms, 250 k-points) on 4 vCPUs (Intel Xeon), summing to 8.8 min.", "r²SCAN single point, 3 runs (spin-polarised): from 13 s (16 atoms, 5×5×5 k-mesh) to 30 s (32 atoms, 24 k-points, light settings) on 16 vCPUs, summing to 58 s.", "r²SCAN relaxation, 2 runs (spin-polarised): 42 s (16 atoms, 5×5×5 k-mesh, 4 steps) and 44 s (8 atoms, 140 k-points, 7 steps) on 16 vCPUs.", "r²SCAN single point with band energies, 2 runs (16 atoms, 5×5×5 k-mesh, spin-polarised): 21 s (bands at 89 k-points) and 22 s (bands at 46 k-points) on 16 vCPUs (AMD EPYC).", "r²SCAN single point with band energies (16 atoms, 3×3×3 k-mesh, bands at 11 k-points, spin-polarised): 45 s on 4 vCPUs (Intel Xeon).", "r²SCAN+SOC single point with band energies, 2 runs (16 atoms, 3×3×3 k-mesh): 50 s (bands at 11 k-points) and 5.3 min (with a search for the band edges over many further k-points) on 16 vCPUs (AMD EPYC).", "Together these used 3.1 vCPU-hours."]}}